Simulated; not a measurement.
{"series": "Ions by the loss of OH from Si(OH)(OMe)ₙ, in the gas", "what_changes": "the number of OMe ligands, n", "about": "These values are gathered from the members' own records, and the series may have further members that aren't given here. A pair of members is compared in the methods that have both. The methods disagree on it if two put it in opposite orders, each by more than any stated margin, and it's otherwise too close to tell if one is within that margin. Signs are counted likewise. A percentage is null where the mean size is within the margin. Agreement between methods doesn't show that they're right.", "quantities": [{"quantity": "the threshold at 0 K of dissociative attachment, with the electron on what is lost, in eV", "methods_and_checks": ["A threshold is the least energy that an electron has to bring for the parts at rest, with no barrier or resonance calculated, and a negative one means that the step gives out energy. Single points in PySCF, in a triple-zeta basis with diffuse functions (quadruple zeta for CCSD(T)), on ωB97X-D3(BJ) structures, with a shared spin–orbit shift and, unless the value is vertical, zero-point energy. A member may never have been made. Each ion has the lowest form that any start reached. Other isomers weren't searched for, and may lie lower. Thresholds of attachment aren't checked against measurements."], "members": [{"member": "e⁻ + Si(OH) → Si + OH⁻", "ωB97M-V": 3.39, "PBE0-D3(BJ)": 3.37, "r²SCAN-D4": 3.36, "B2GP-PLYP-D3(BJ)": 3.28, "CCSD(T)": 3.24}, {"member": "e⁻ + Si(OH)(OMe)2 → Si(OMe)2 + OH⁻", "ωB97M-V": 1.49, "PBE0-D3(BJ)": 1.82, "r²SCAN-D4": 1.94, "B2GP-PLYP-D3(BJ)": 1.64, "CCSD(T)": 1.58}, {"member": "e⁻ + Si(OH)(OMe)3 → Si(OMe)3 + OH⁻", "ωB97M-V": 4.24, "PBE0-D3(BJ)": 4.06, "r²SCAN-D4": 4.01, "B2GP-PLYP-D3(BJ)": 4.1, "CCSD(T)": 4.16}], "agreement": {"margin": 0.05, "all methods": {"on_each_member's_sign": {"agree": 3, "disagree": 0}, "on_each_pair's_order": {"agree": 3, "disagree": 0}}, "PBE0-D3(BJ) against ωB97M-V": {"on_each_member's_sign": {"agree": 3, "disagree": 0}, "on_each_pair's_order": {"agree": 3, "disagree": 0}, "mean_difference": 0.0433, "mean_absolute_difference_as_percent_of_the_mean_size": 5.8, "mean_absolute_difference_in_changes_between_members_as_percent_of_their_mean_size": 18.5}, "r²SCAN-D4 against ωB97M-V": {"on_each_member's_sign": {"agree": 3, "disagree": 0}, "on_each_pair's_order": {"agree": 3, "disagree": 0}, "mean_difference": 0.0633, "mean_absolute_difference_as_percent_of_the_mean_size": 7.8, "mean_absolute_difference_in_changes_between_members_as_percent_of_their_mean_size": 24.7}, "B2GP-PLYP-D3(BJ) against ωB97M-V": {"on_each_member's_sign": {"agree": 3, "disagree": 0}, "on_each_pair's_order": {"agree": 3, "disagree": 0}, "mean_difference": -0.0333, "mean_absolute_difference_as_percent_of_the_mean_size": 4.4, "mean_absolute_difference_in_changes_between_members_as_percent_of_their_mean_size": 10.5}, "CCSD(T) against ωB97M-V": {"on_each_member's_sign": {"agree": 3, "disagree": 0}, "on_each_pair's_order": {"agree": 3, "disagree": 0}, "mean_difference": -0.0467, "mean_absolute_difference_as_percent_of_the_mean_size": 3.5, "mean_absolute_difference_in_changes_between_members_as_percent_of_their_mean_size": 8.7}}}, {"quantity": "the threshold at 0 K of dissociative ionisation, in eV", "methods_and_checks": ["A threshold is the least energy that an electron has to bring for the parts at rest, with no barrier or resonance calculated, and a negative one means that the step gives out energy. Single points in PySCF, in a triple-zeta basis with diffuse functions (quadruple zeta for CCSD(T)), on ωB97X-D3(BJ) structures, with a shared spin–orbit shift and, unless the value is vertical, zero-point energy. A member may never have been made. Each ion has the lowest form that any start reached. Other isomers weren't searched for, and may lie lower. The check that follows covers only the members that are marked as within it. On 16 measured thresholds of dissociative ionisation (of halomethanes, three hydrides and three carbonyls), ωB97M-V is off by a mean of 0.25 eV (2.1%), which passes the limit of 3% that was set beforehand, as do its trends."], "members": [{"member": "e⁻ + Si(OH) → Si⁺ + OH + 2 e⁻", "ωB97M-V": 12.99, "PBE0-D3(BJ)": 13.15, "r²SCAN-D4": 13.27, "B2GP-PLYP-D3(BJ)": 13.02, "CCSD(T)": 13.14}, {"member": "e⁻ + Si(OH)(OMe)2 → Si(OMe)2⁺ + OH + 2 e⁻", "ωB97M-V": 11.8, "PBE0-D3(BJ)": 11.82, "r²SCAN-D4": 11.83, "B2GP-PLYP-D3(BJ)": 11.8, "CCSD(T)": 11.96}, {"member": "e⁻ + Si(OH)(OMe)3 → Si(OMe)3⁺ + OH + 2 e⁻", "ωB97M-V": 11.89, "PBE0-D3(BJ)": 11.81, "r²SCAN-D4": 11.84, "B2GP-PLYP-D3(BJ)": 11.82, "CCSD(T)": 11.97}], "agreement": {"margin": 0.05, "all methods": {"on_each_member's_sign": {"agree": 3, "disagree": 0}, "on_each_pair's_order": {"agree": 2, "disagree": 0, "too_close_to_tell": 1}}, "PBE0-D3(BJ) against ωB97M-V": {"on_each_member's_sign": {"agree": 3, "disagree": 0}, "on_each_pair's_order": {"agree": 2, "disagree": 0, "too_close_to_tell": 1}, "mean_difference": 0.0333, "mean_absolute_difference_as_percent_of_the_mean_size": 0.7, "mean_absolute_difference_in_changes_between_members_as_percent_of_their_mean_size": 20.2}, "r²SCAN-D4 against ωB97M-V": {"on_each_member's_sign": {"agree": 3, "disagree": 0}, "on_each_pair's_order": {"agree": 2, "disagree": 0, "too_close_to_tell": 1}, "mean_difference": 0.0867, "mean_absolute_difference_as_percent_of_the_mean_size": 1.0, "mean_absolute_difference_in_changes_between_members_as_percent_of_their_mean_size": 27.7}, "B2GP-PLYP-D3(BJ) against ωB97M-V": {"on_each_member's_sign": {"agree": 3, "disagree": 0}, "on_each_pair's_order": {"agree": 2, "disagree": 0, "too_close_to_tell": 1}, "mean_difference": -0.0133, "mean_absolute_difference_as_percent_of_the_mean_size": 0.3, "mean_absolute_difference_in_changes_between_members_as_percent_of_their_mean_size": 8.4}, "CCSD(T) against ωB97M-V": {"on_each_member's_sign": {"agree": 3, "disagree": 0}, "on_each_pair's_order": {"agree": 2, "disagree": 0, "too_close_to_tell": 1}, "mean_difference": 0.13, "mean_absolute_difference_as_percent_of_the_mean_size": 1.1, "mean_absolute_difference_in_changes_between_members_as_percent_of_their_mean_size": 6.7}}}, {"quantity": "the threshold at 0 K of dissociative attachment, with the electron on what remains, in eV", "methods_and_checks": ["A threshold is the least energy that an electron has to bring for the parts at rest, with no barrier or resonance calculated, and a negative one means that the step gives out energy. Single points in PySCF, in a triple-zeta basis with diffuse functions (quadruple zeta for CCSD(T)), on ωB97X-D3(BJ) structures, with a shared spin–orbit shift and, unless the value is vertical, zero-point energy. A member may never have been made. Each ion has the lowest form that any start reached. Other isomers weren't searched for, and may lie lower. Thresholds of attachment aren't checked against measurements."], "members": [{"member": "e⁻ + Si(OH) → Si⁻ + OH", "ωB97M-V": 3.82, "PBE0-D3(BJ)": 3.51, "r²SCAN-D4": 3.45, "B2GP-PLYP-D3(BJ)": 3.77, "CCSD(T)": 3.62}, {"member": "e⁻ + Si(OH)(OMe)3 → Si(OMe)3⁻ + OH", "ωB97M-V": 4.41, "PBE0-D3(BJ)": 4.34, "r²SCAN-D4": 4.4, "B2GP-PLYP-D3(BJ)": 4.54, "CCSD(T)": 4.51}], "agreement": {"margin": 0.05, "all methods": {"on_each_member's_sign": {"agree": 2, "disagree": 0}, "on_each_pair's_order": {"agree": 1, "disagree": 0}}, "PBE0-D3(BJ) against ωB97M-V": {"on_each_member's_sign": {"agree": 2, "disagree": 0}, "on_each_pair's_order": {"agree": 1, "disagree": 0}, "mean_difference": -0.19, "mean_absolute_difference_as_percent_of_the_mean_size": 4.6, "mean_absolute_difference_in_changes_between_members_as_percent_of_their_mean_size": 40.7}, "r²SCAN-D4 against ωB97M-V": {"on_each_member's_sign": {"agree": 2, "disagree": 0}, "on_each_pair's_order": {"agree": 1, "disagree": 0}, "mean_difference": -0.19, "mean_absolute_difference_as_percent_of_the_mean_size": 4.6, "mean_absolute_difference_in_changes_between_members_as_percent_of_their_mean_size": 61.0}, "B2GP-PLYP-D3(BJ) against ωB97M-V": {"on_each_member's_sign": {"agree": 2, "disagree": 0}, "on_each_pair's_order": {"agree": 1, "disagree": 0}, "mean_difference": 0.04, "mean_absolute_difference_as_percent_of_the_mean_size": 2.2, "mean_absolute_difference_in_changes_between_members_as_percent_of_their_mean_size": 30.5}, "CCSD(T) against ωB97M-V": {"on_each_member's_sign": {"agree": 2, "disagree": 0}, "on_each_pair's_order": {"agree": 1, "disagree": 0}, "mean_difference": -0.05, "mean_absolute_difference_as_percent_of_the_mean_size": 3.6, "mean_absolute_difference_in_changes_between_members_as_percent_of_their_mean_size": 50.8}}}]}